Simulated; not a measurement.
{"formula": "BiSbS3", "space_group": "Pnma", "property": "surface energy and band edges", "of": {"face": "(1 0 3)", "terminations": ["S (out of BiSbS), with Sb at 0.20 Å, BiS at 0.80 Å, S at 1.38 Å and S at 1.87 Å beneath it as cut", "S, with S at 0.51 Å, S at 0.67 Å, BiSb (out of BiSbS) at 1.62 Å and BiSbS at 2.07 Å beneath it as cut"]}, "method": {"name": "r²SCAN+rVV10 on a slab, with HSE06 for the band edges that are marked so", "program": "dft", "known_error": "In our tests on ten faces, ionisation energies were on average 0.4 eV off in HSE06 and 0.8 in r²SCAN, and up to 1.1 and 1.7 too low (MgO), and seven faces' affinities 0.3 and 0.4 eV off on average, and up to 0.9 and 1.2; the surface energy is untested."}, "notes": ["The band edges are the crystal's own, and leave out the face's states in the gap, which either side may hold.", "Layers, chains or molecules can stay where the learned potential left them, with forces under the limit, so the outer atoms' moves are unsure.", "The cut isn't flat, but goes round some atoms.", "The slab's two sides differ, so its energy and stress are their means, and any pair of numbers is in the order of the terminations.", "The slab is bare and stoichiometric. A learned potential (PET-OMat) chose its cut and starting positions, from which r²SCAN+rVV10 relaxed it, with its middle held. A reconstruction may have been missed.", "The remaining notes are on the crystal's structure and ground state.", "Without spin–orbit coupling, the gap in r²SCAN+rVV10 of a compound of Pb, Bi or Po can be far wider than the real one, as it is in PbTe and Bi₂Te₃.", "With spin–orbit coupling a gap in r²SCAN+rVV10 is usually too narrow, so it needn't be nearer the real one than the gap without."], "caution": "Some of these results are doubtful; see the notes after them.", "structure": {"cell": {"a": 10.571, "b": 3.935, "c": 12.783}, "sites": [["Bi", "4c", 0.1668, 0.25, 0.0334], ["Sb", "4c", 0.0325, 0.25, 0.6404], ["S", "4c", 0.1383, 0.25, 0.4653], ["S", "4c", 0.3216, 0.25, 0.2059], ["S", "4c", 0.4641, 0.25, 0.6245]], "relaxed_in": "r²SCAN+rVV10", "starting_structure": "a calculated one from the Alexandria database", "slab": {"atoms": 100, "thickness_A": 19.8, "surface_cell": {"a": 3.94, "b": 34.19, "gamma": 90.0}}}, "values": {"mean_surface_energy_J_per_m2": 0.27, "ionisation_energy_eV": [5.58, 5.61], "electron_affinity_eV": [4.09, 4.11], "ionisation_energy_hse06_eV": [5.8, 5.83], "electron_affinity_hse06_eV": [3.94, 3.97], "empty_surface_states_below_conduction_bottom_eV": 0.3, "mean_tensile_surface_stress_averaged_over_directions_N_per_m": 0.2, "outer_atoms_move_out_from_slab_middle_A": [{"S": -0.22}, {"S": -0.03}]}, "ground_state": {"method": "r²SCAN+rVV10", "program": "dft", "energy_above_hull_meV_per_atom": 25, "magnetic_order": "none"}, "notes_on_the_results": {"notes": ["The cut breaks 1.5 Bi–S (2.94 Å) bonds per nm², besides 5.9 Sb–S (2.99 to 3.09 Å) contacts, for the two new faces together.", "The values leave out spin–orbit coupling, which takes the crystal's gap from 1.49 to 1.06 eV, and can move both band edges.", "Another cut of this face, which the learned potential puts about as low or lower, wasn't calculated to the end or failed a check.", "The remaining notes are on the crystal's structure and ground state.", "Another structure of this formula, one from the Materials Project in space group Pnma too but with its atoms arranged differently, lies 23 meV per atom below the crystal."]}, "run_times": {"this_property": ["The learned potential PET-OMat, first guess at the structure, which DFT may not use (20 atoms): 9 s on 4 vCPUs (AMD EPYC).", "The learned potential PET-OMat, screening and relaxations of candidate slabs, 3 runs (at most 128 atoms): from 2.0 min (1 face) to 8.2 min (14 faces) on 16 vCPUs (AMD EPYC), summing to 12 min.", "r²SCAN+rVV10 relaxation in a fixed cell, 6 runs (cell with vacuum): from 17 s (20 atoms, 10 k-points, 7 steps) to 5.2 min (100 atoms, 5 k-points, 12 steps) on 16 vCPUs (AMD EPYC), summing to 11 min.", "r²SCAN+rVV10 single point, 5 runs (20 atoms): from 15 s (30 k-points) to 47 s (8 k-points, cell with vacuum) on 4 vCPUs (AMD EPYC), summing to 2.3 min.", "r²SCAN+rVV10 single point, 7 runs (cell with vacuum): from 19 s (40 atoms, 12 k-points) to 1.8 min (100 atoms, 6 k-points) on 16 vCPUs (AMD EPYC), summing to 5.9 min.", "r²SCAN+rVV10 single point with band energies, 2 runs (cell with vacuum): 45 s (40 atoms, 12 k-points, bands at 21 k-points) and 4.7 min (100 atoms, 6 k-points, bands at 15 k-points) on 16 vCPUs (AMD EPYC).", "r²SCAN+rVV10 single point with band energies, 2 runs (20 atoms, bands at 1 k-point): 15 s (12 k-points) and 20 s (32 k-points) on 4 vCPUs (AMD EPYC).", "HSE06 single point with band energies (20 atoms, 32 k-points, bands at 4 k-points): 35 s on 32 vCPUs (AMD EPYC).", "HSE06 single point (20 atoms, 8 k-points, cell with vacuum): 5.2 min on 16 vCPUs (AMD EPYC).", "HSE06 single point (60 atoms, 4 k-points, cell with vacuum): 34 min on 32 vCPUs (AMD EPYC).", "Together these used 29 vCPU-hours.", "These runs were for 4 cuts of its faces together."]}}